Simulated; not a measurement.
{"formula": "Sr4Ti5Si4O22", "space_group": "C2/m", "property": "quasiparticle band gap", "method": {"name": "G₀W₀ from r²SCAN with the DFT code's correction for the incomplete basis, without phonons or spin–orbit coupling, but for the values that name the coupling", "program": "The DFT code, with the basis correction from", "known_error": "In our tests on 28 compounds of Ti, V or Cr, G₀W₀ from r²SCAN with the basis correction and the self-energy's diagonal alone missed 9 measured band gaps by 0.3 eV on average (by 6% in the median) and by 0.9 at worst, and was too wide in 7 and too narrow in 2. It lay from 0.27 eV below to 2.61 eV above the 19 measured optical gaps, which excitons can lower, and differed from them by 32% in the median. Spin–orbit coupling was included in 24 of those tests."}, "notes": ["The quasiparticles' weights and the gaps between the same states are interpolated between the mesh's points, where other states can leak into them, and so are only rough.", "For the gap with spin–orbit coupling, each band edge is moved as the coupling moves it in r²SCAN.", "Excitons absorb light below this gap: by some tens of meV in a covalent semiconductor, by up to several tenths of an eV in an oxide, and by 1 to 4 eV where molecular ions or separate groups, such as NO₂⁻ or VO₄³⁻, hold them.", "Coordinates of k are in the reciprocal axes of the conventional cell."], "caution": "Some of these results are doubtful; see the notes after them.", "values": {"band_gap_eV": 4.32, "gap_type": "direct, or nearly so", "valence_top_at": "Γ", "conduction_bottom_at": "Γ", "least_direct_gap_eV": 4.32, "numerical_error_eV": 0.25, "quasiparticle_weight_at_valence_top": 0.75, "quasiparticle_weight_at_conduction_bottom": 0.76, "gap_between_the_same_states_in_r²SCAN_eV": 2.74, "gap_between_the_same_states_with_bare_exchange_eV": 14.7, "band_gap_with_spin_orbit_eV": 4.32, "least_direct_gap_with_spin_orbit_eV": 4.32}, "structure": {"cell": {"a": 13.962, "b": 5.631, "c": 11.887, "beta": 114.35}, "sites": [["Sr", "4i", 0.265, 0, 0.233], ["Sr", "4i", 0.4538, 0, 0.7604], ["Ti", "2a", 0, 0, 0], ["Ti", "4h", 0, 0.2574, 0.5], ["Ti", "4i", 0.2265, 0, 0.4995], ["Si", "4i", 0.0943, 0, 0.7701], ["Si", "4i", 0.3427, 0, 0.9534], ["O", "4i", 0.0302, 0, 0.8563], ["O", "4i", 0.0951, 0, 0.5004], ["O", "4i", 0.2215, 0, 0.8449], ["O", "4i", 0.3534, 0, 0.0905], ["O", "4i", 0.4075, 0, 0.5006], ["O", "8j", 0.0635, 0.2348, 0.6819], ["O", "8j", 0.1055, 0.2604, 0.0814], ["O", "8j", 0.2083, 0.2499, 0.3819]], "relaxed_in": "r²SCAN", "starting_structure": "a measured one from the Crystallography Open Database"}, "ground_state": {"method": "r²SCAN", "program": "dft", "energy_above_hull_meV_per_atom": 0, "band_gap_eV": 2.42, "magnetic_order": "none"}, "notes_on_the_results": {"notes": ["Other k-points, in another valley or along a flat band, lie so near an edge in energy that whether the gap is direct is too close to tell. Taken at face value, the valence band is 0.02 eV lower at the zone-boundary point k = (1, 0, −0.5) than at Γ, and the conduction band is about as high at the zone-boundary point k = (0, 0, 0.5) as at Γ.", "In r²SCAN the valence-band top is at the zone-boundary point k = (0, 0, 0.5), where G₀W₀'s band is too near its own top to tell which is higher.", "In r²SCAN the conduction-band bottom is at the zone-boundary point k = (0, 0, 0.5), where G₀W₀'s band is too near its own bottom to tell which is lower.", "G₀W₀ changes the order of the bands at the top's k-point: another state there starts 0.32 eV higher in r²SCAN, but G₀W₀ lowers it further.", "On 15 k-points, with the screening and the empty bands cut off at 100 eV, G₀W₀'s gap is an unconverged 4.37 eV between the final edge states. Extrapolating the mesh, from 9 and 15 points, changes that by −0.03 eV. The DFT code's own correction for the incomplete basis, taken from two further runs on that finer mesh, one without it and one with it and with the program's own choice of bands and screening cutoff, changes it by −0.02 eV. An edge lies between the mesh's points, where the correction is interpolated. The numerical error is about ±0.25 eV, mostly from the basis. The basis's share of that error isn't measured for this crystal, but is taken as 40% of the correction, and at least 0.25 eV.", "The compact d levels of Ti converge very slowly with the basis in GW, so where they form a band edge, the gap rests on the DFT code's correction for that basis, and may be off by a few tenths of an eV. Its accuracy isn't established for Ti, where the error may be larger.", "Spin–orbit coupling changes r²SCAN's gap by under 0.02 eV.", "As is usual, this G₀W₀ takes only the self-energy's diagonal, and linearises the quasiparticle equation. The weights Z are from the runs without the basis correction.", "The DFT code gives the quasiparticle levels and their correction for the basis, and our own scripts extrapolate them in k-points and interpolate them onto a denser mesh of k-points."]}, "run_times": {"this_property": ["G₀W₀@r²SCAN quasiparticle energies with their ground state, 2 runs (35 atoms, 1,091 bands, 100 eV screening cutoff): 30 s (9 k-points) and 59 s (15 k-points) on 16 vCPUs (AMD EPYC).", "r²SCAN single point with band energies (35 atoms, 24 k-points, bands at 8 k-points): 22 s on 4 vCPUs (Intel Xeon 6975P-C).", "G₀W₀@r²SCAN quasiparticle energies without the basis correction, with their ground state (35 atoms, 15 k-points, 1,091 bands, 100 eV screening cutoff): 5.3 min on 4 vCPUs (Intel Xeon).", "G₀W₀@r²SCAN quasiparticle energies with the basis correction, with their ground state (35 atoms, 15 k-points, 715 bands, 101 eV screening cutoff): 6.5 min on 4 vCPUs (Intel Xeon).", "r²SCAN+SOC single point with band energies (35 atoms, 24 k-points, with a search for the band edges over many further k-points): 29 s on 16 vCPUs (AMD EPYC).", "Together these used 80 vCPU-minutes."]}}